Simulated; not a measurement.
{"formula": "DyCuW2O8", "space_group": "P-1", "property": "surface energy and band edges", "of": {"face": "(1 0 0)", "termination": "half a plane of CuO2, with O at 0.20 Å beneath it as cut"}, "method": {"name": "r²SCAN on a slab, with HSE06 for the band edges that are marked so", "program": "our DFT code", "known_error": "In our tests on ten faces, ionisation energies were on average 0.4 eV off in HSE06 and 0.8 in r²SCAN, and up to 1.1 and 1.7 too low (MgO), and seven faces' affinities 0.3 and 0.4 eV off on average, and up to 0.9 and 1.2; the surface energy is untested."}, "notes": ["The cut leaves half of one plane on each side, and a face that ends in a whole plane can have very different values.", "The cut breaks 8.8 W–O (1.78 to 2.25 Å), 2.9 Cu–O (1.83 Å) and 2.9 Dy–O (2.27 Å) bonds per nm², besides 5.9 Cu–O (2.57 to 2.81 Å) contacts, for the two new faces together.", "The band edges leave out the 4f levels of Dy, which may really lie in the gap and set the ionisation energy or the affinity.", "The slab is bare and stoichiometric. A learned potential (PET-OMat) chose its cut and starting positions, from which r²SCAN relaxed it, with its middle held. A reconstruction may have been missed.", "The values leave out spin–orbit coupling.", "The remaining notes are on the crystal's structure and ground state.", "Dy is calculated as trivalent, with its 4f electrons held in the core, so their moment and levels are left out. Its PAW file is pslibrary's, regenerated with an added f projector that was set by agreement with VASP.", "r²SCAN binds monovalent Cu in oxides too weakly against divalent Cu and the metal, by about 0.1 eV for each Cu atom in our test against measurement. So it makes Cu₂O unstable against CuO and Cu, though the real one is stable.", "r²SCAN puts Cu's and Ag's filled d levels too high, so such a compound's gap is typically 0.8 to 1.5 eV too narrow, and can close.", "The ground state's values with spin–orbit coupling are our DFT code's without it, plus the changes that VASP finds in r²SCAN, since our DFT code can't add it with our PAW files that hold 4f electrons in the core."], "caution": "Some of these results are doubtful; see the notes after them.", "values": {"surface_energy_J_per_m2": 0.62, "ionisation_energy_eV": 5.84, "electron_affinity_eV": 4.53, "ionisation_energy_hse06_eV": 6.65, "electron_affinity_hse06_eV": 4.28, "gap_at_face_eV": 1.32, "tensile_surface_stress_averaged_over_directions_N_per_m": 1.8, "outer_atoms_move_out_from_slab_middle_A": {"O": {"least": -0.52, "greatest": 0.32}, "Cu": 0.27}}, "structure": {"cell": {"a": 5, "b": 6.012, "c": 6.029, "alpha": 109.62, "beta": 91.91, "gamma": 113.22}, "sites": [["Dy", "1a", 0, 0, 0], ["Cu", "1f", 0.5, 0, 0.5], ["W", "2i", 0.2436, 0.4797, 0.6715], ["O", "2i", 0.0061, 0.2544, 0.7868], ["O", "2i", 0.0327, 0.6936, 0.6687], ["O", "2i", 0.4563, 0.2954, 0.5238], ["O", "2i", 0.4907, 0.2661, 0.0711]], "relaxed_in": "r²SCAN", "starting_structure": "a calculated one from the Materials Project", "slab": {"atoms": 120, "thickness_A": 22.6, "surface_cell": {"a": 6.01, "b": 11.53, "gamma": 80.2}}}, "ground_state": {"method": "r²SCAN", "program": "our DFT code", "energy_above_hull_meV_per_atom": 27, "magnetic_order_without_4f_moments": "none"}, "notes_on_the_results": {"notes": ["Relaxing forms new W–O bonds of 1.79 Å in place of severed ones.", "It moves O atoms by up to 2.3 Å, so the values are of a face that has rearranged, and may no longer end as it was cut."]}, "run_times": {"this_property": ["The learned potential PET-OMat, first guess at the structure, which DFT may not use (12 atoms): 9 s on 4 vCPUs (AMD EPYC).", "The learned potential PET-OMat, screening and relaxations of candidate slabs, 3 runs (at most 128 atoms): from 2.2 min (1 face) to 9.0 min (13 faces) on 16 vCPUs, summing to 15 min.", "Our DFT code, r²SCAN relaxation in a fixed cell, 5 runs (cell with vacuum): from 29 s (48 atoms, 9 k-points, 11 steps) to 2.0 min (120 atoms, 6 k-points, 9 steps) on 16 vCPUs (AMD EPYC), summing to 4.7 min.", "Our DFT code, r²SCAN single point, 9 runs: from 9 s (24 atoms, 60 k-points) to 58 s (120 atoms, 8 k-points, cell with vacuum) on 16 vCPUs (AMD EPYC), summing to 3.5 min.", "Our DFT code, r²SCAN single point (12 atoms, 96 k-points): 12 s on 4 vCPUs (AMD EPYC).", "Our DFT code, r²SCAN single point with band energies, 2 runs (bands at 17 k-points, cell with vacuum): 67 s (72 atoms, 12 k-points) and 1.9 min (120 atoms, 8 k-points) on 16 vCPUs (AMD EPYC).", "Our DFT code, r²SCAN single point with band energies, 2 runs (12 atoms, bands at 1 k-point): 7 s (60 k-points) and 13 s (120 k-points) on 4 vCPUs (AMD EPYC).", "Our DFT code, HSE06 single point with band energies (12 atoms, 120 k-points, bands at 4 k-points): 4.0 min on 16 vCPUs (AMD EPYC).", "Our DFT code, HSE06 single point (48 atoms, 4 k-points, cell with vacuum): 22 min on 16 vCPUs (AMD EPYC).", "Our DFT code, HSE06 single point (72 atoms, 4 k-points, cell with vacuum): 46 min on 32 vCPUs (Intel Xeon).", "Together these used 39 vCPU-hours.", "These runs were for 3 cuts of its faces together."]}}